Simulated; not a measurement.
{"title": "Infrared bands before and after a step. Co-reactant's ligand exchange, on α-cristobalite SiO₂(101) with 4.9 single silanols per nm²: first MoCl₅ binds at O–H and loses Cl as HCl; and in this step H₂S replaces the grafted group's Cl with SH, releasing HCl", "sort": "co-reactant's ligand exchange", "process": "Steps of this sort occur in a co-reactant's half-cycle of atomic layer deposition. These molecules and this surface are one of many combinations that were calculated for comparison, and need not be a working process.", "equation": "O–MoCl₄* + H₂S → O–MoCl₃(SH)* + HCl", "notation": "A star marks what is bound to the surface. The atoms before a grafted atom count the surface's hydrogens that its ligands have taken, and it may be bonded to more.", "surface": "α-cristobalite SiO₂(101) with 4.9 single silanols per nm², carrying the product of O–H* + MoCl₅ → O–MoCl₄* + HCl. Its Mo atom is bonded to one O of the face's own", "molecules": ["MoCl₅, molybdenum pentachloride", "H₂S, hydrogen sulfide", "HCl, hydrogen chloride"], "series": [{"series": "on α-cristobalite SiO₂(101) with 4.9 single silanols per nm²: first MCl₅ binds at O–H and loses Cl as HCl; and in this step H₂S replaces the grafted group's Cl with SH, releasing HCl", "what_changes": "the central atom M", "here": "Mo"}, {"series": "on α-cristobalite SiO₂(101) with 4.9 single silanols per nm²: first a precursor of Mo binds at O–H and loses Cl as HCl; and in this step H₂S replaces the grafted group's Cl with SH, releasing HCl", "what_changes": "the rest of the precursor", "here": "MoCl₅"}, {"series": "on α-cristobalite SiO₂(101) with 4.9 single silanols per nm²: first MoCl₅ binds at O–H and loses Cl as HCl; and in this step HY replaces the grafted group's Cl with Y, releasing HCl", "what_changes": "the molecule HY", "here": "H₂S"}], "method": {"structures": "The slab was cut from the bulk crystal, with two sheets of tetrahedra. Its lowest layers are held at the bulk's places, and their cut bonds are capped with H. Its top was annealed with the learned potential PET-MAD-S 1.6, and r²SCAN+rVV10 then chose among several forms. The cell has r²SCAN+rVV10's own lattice constants. A learned potential (or in a few steps a rule) proposed the step's product, and r²SCAN+rVV10 in our DFT code relaxed it and the surface before the step. Lower forms may exist. The periodic cell is 12.86 by 12.86 Å at 99°, with about 10 Å of vacuum along z. For this record each method relaxed all but the 40 held atoms again, in that same cell, by our quasi-Newton optimiser on VASP's forces, to 0.015 eV/Å unless a doubt says otherwise.", "dft": "Plane-wave PAW DFT in VASP 6.6.1, with a cutoff of 520 eV, the Γ point alone, Gaussian smearing of 0.01 eV, a dipole correction, and no spin unless a note says so. A value is r²SCAN+rVV10's unless it names another method.", "vibrations": "Each method's force constants are from central differences of its forces, at ±0.03 Å, or ±0.015 Å for an H on C, N, O, F or another H. Only the atoms whose positions are listed move: the added and the reacting groups, some other groups whose bond to H the step stretches, shortens or turns, and some of the atoms that hold them. The others are held in place, and atoms that a translation of the slab relates share their constants.", "bands": "A band gathers nearby modes with one assignment, and gives their summed intensity and their mean wavenumber, weighted by the intensities of r²SCAN+rVV10's modes. Another method's modes, and those with every moving H replaced by D, are matched by overlap, and left out where that is poor. Modes under 300 cm⁻¹ aren't given, nor the slab's own, nor most that are dark because like groups move out of phase. A band's coupling is the kinetic energy that the held neighbours would have as free masses, as a share of its own. It's stated from 4%, where the band is less sure, and the band is left out from 8%, or from 30% for a ligand's own motion. Some that are given still lie among the slab's own phonons, and would mix with them.", "assignments": "Our code makes the assignments, by each bond's share of the potential energy and the bends' kinetic energies. Shares are rough for bends, and for bonds in a ring or a bridge, so a name with a share under half is unsure too. “On” lists a group's bonded neighbours, and a dash says nothing of a bond's order. Symmetric and antisymmetric compare a bridge's bonds to like atoms, and otherwise the like bonds of the atom that is named first. A skeletal bend changes the directions of the named atom's bonds to heavy atoms. Its share is scaled down above 1100 cm⁻¹, where such motion is mostly recoil. A group is called hydrogen-bonded if its H points towards a C, N, O or F within 2.2 Å, and weakly so within 2.6 Å. Those limits are 2.3 and 2.9 Å for a heavier chalcogen or halogen, and 1.8 and 2.05 Å for a hydride. A force constant is the Cartesian one between the bond's two atoms, along the bond, and not a valence one.", "intensities": "An intensity is the usual double-harmonic one, per mole of cells, for only the named directions of the field. The normal one is from the slope of the whole cell's dipole, so it includes the slab's screening, and is that for a field in the vacuum. That slope is found from the forces in fields of ±0.1 V/Å in PBEsol, and otherwise from the displacements. No in-plane one is given for a structure with spin, a gap under 0.5 eV or Born charges that failed our checks, where a band that looks weak may be strong for a field along the surface.", "anharmonicity": "“With anharmonicity” is an estimate for stretches of H, which takes each bond as a Morse oscillator whose exponent is from DFT's forces at ±0.06 Å, with one exponent for all of a carbon's H. It's rough for hydrogen-bonded groups."}, "known_errors": ["Against 27 measured bands of groups on oxides and nitrides, mostly as powders or films, r²SCAN+rVV10's wavenumbers (with anharmonicity for stretches of H, and otherwise harmonic) are a median 1.5% off, or 27 cm⁻¹, with 11 too high. 25 are within 6%, and the worst is 9% off. Of 24 differences of 20 cm⁻¹ or more between like bands, 19 have the right sign, and their median error is 60%. 2 more measured bands couldn't be matched with a calculated one. 1 hadn't finished, and couldn't turn the verdict. That missed our marks, which were a median of 2.5%, nine in ten within 6%, four signs in five, and differences to 50%.", "Intensities weren't checked on surfaces. In 21 measured bands of 8 small gases, r²SCAN+rVV10's are a median 18% off, and lie between 0.7 and 1.6 times the measured ones, which are themselves unsure by 10 to 20%.", "On 10 structures, letting one more shell of atoms move moved the bands above 1200 cm⁻¹ by a median of under 0.1% (at most 0.9%), and moved or split the lower ones by a median 0.7% (at most 7.4%). The former's intensities of over 10 km/mol changed by a median of under 1% (at most 87%).", "On 10 structures, a cutoff of 800 eV with finer grids (or on a metal a finer k-mesh and semicore shells) moved the bands above 1200 cm⁻¹ by a median 0.4% (at most 0.9%), and moved or split the lower ones by a median 0.2% (at most 2.1%). The former's intensities of over 10 km/mol changed by a median 3% (at most 25%).", "Wavenumbers are unscaled, and are for this one structure at rest, with its periodic images moving in phase. Overtones, Fermi resonances, line widths, temperature, other conformers and sites, and coupling to groups that are held are all left out."], "before_the_step": {"moving_atoms": "MoSi₂HO₂Cl₄", "modes_given": "6 of 30", "bands": [{"assignment": "O–H stretch of weakly hydrogen-bonded OH on Si", "at": "O100", "modes": 1, "harmonic_per_cm": {"r²SCAN+rVV10": 3695, "rev-vdW-DF2": 3538, "PBEsol": 3491}, "with_anharmonicity_per_cm": 3497, "harmonic_with_D_per_cm": 2691, "bond_Å": {"r²SCAN+rVV10": 0.969, "rev-vdW-DF2": 0.981, "PBEsol": 0.985}, "force_constant_eV_per_Å2": 47.0, "hydrogen_bond": "2.28 Å from H to O"}, {"assignment": "bend of OH on Si", "at": "O100", "share_percent": 61, "mixed_with": "Si–O stretch of OH on Si (21%); motion of the slab's own bonds (17%)", "modes": 1, "harmonic_per_cm": {"r²SCAN+rVV10": 984, "rev-vdW-DF2": 967, "PBEsol": 981}}, {"assignment": "Mo–O stretch of O on Mo and Si", "at": "O98", "share_percent": 52, "mixed_with": "Si–O stretch of O on Mo and Si (43%)", "modes": 1, "harmonic_per_cm": {"r²SCAN+rVV10": 956, "rev-vdW-DF2": 923, "PBEsol": 950}, "harmonic_with_D_per_cm": 956, "bond_Å": {"r²SCAN+rVV10": 1.791, "rev-vdW-DF2": 1.803, "PBEsol": 1.792}, "force_constant_eV_per_Å2": 28.7}, {"assignment": "Si–O stretch of OH on Si", "at": "O100", "share_percent": 67, "mixed_with": "motion of the slab's own bonds (16%)", "modes": 1, "harmonic_per_cm": {"r²SCAN+rVV10": 906, "rev-vdW-DF2": 877, "PBEsol": 890}, "harmonic_with_D_per_cm": 920, "bond_Å": {"r²SCAN+rVV10": 1.629, "rev-vdW-DF2": 1.642, "PBEsol": 1.64}, "force_constant_eV_per_Å2": 26.4}, {"assignment": "antisymmetric Mo–Cl stretch of Cl on Mo", "at": "Cl115 Cl116", "modes": 1, "harmonic_per_cm": {"r²SCAN+rVV10": 429, "rev-vdW-DF2": 421, "PBEsol": 434}, "harmonic_with_D_per_cm": 435, "bond_Å": {"r²SCAN+rVV10": 2.246, "rev-vdW-DF2": 2.253, "PBEsol": 2.236}, "force_constant_eV_per_Å2": 14.7}, {"assignment": "symmetric Mo–Cl stretch of Cl on Mo", "at": "Cl114 Cl115 Cl116", "modes": 1, "harmonic_per_cm": {"r²SCAN+rVV10": 401, "rev-vdW-DF2": 392, "PBEsol": 403}, "harmonic_with_D_per_cm": 402, "bond_Å": {"r²SCAN+rVV10": 2.256, "rev-vdW-DF2": 2.263, "PBEsol": 2.244}, "force_constant_eV_per_Å2": 13.8}], "strongest_left_out_for_their_coupling": ["Si–O stretch of O on Mo and Si", "skeletal bend at Mo on four Cl and O", "torsion of OH on Si", "antisymmetric Mo–Cl stretch of Cl on Mo"], "agreement": "rev-vdW-DF2's wavenumbers lie a mean 2.8% below r²SCAN+rVV10's, and it agrees on the order of 4 of 4 pairs of bands 20 to 200 cm⁻¹ apart. PBEsol's wavenumbers lie a mean 1.1% below r²SCAN+rVV10's, and it agrees on the order of 4 of 4 pairs of bands 20 to 200 cm⁻¹ apart.", "positions_Å": "Si74 1.21 10.54 11.00; Si76 -2.44 13.77 11.12; O98 1.30 11.22 12.53; O100 -2.22 14.45 12.58; H104 -1.32 14.42 12.94; Mo112 1.12 11.02 14.30; Cl113 2.69 12.77 14.75; Cl114 -0.40 9.32 14.10; Cl115 2.50 9.65 15.42; Cl116 -0.42 12.27 15.36"}, "after_the_step": {"moving_atoms": "MoSi₂H₂SO₂Cl₃", "modes_given": "10 of 33", "bands": [{"assignment": "O–H stretch of weakly hydrogen-bonded OH on Si", "at": "O100", "modes": 1, "harmonic_per_cm": {"r²SCAN+rVV10": 3685, "rev-vdW-DF2": 3530, "PBEsol": 3480}, "with_anharmonicity_per_cm": 3486, "harmonic_with_D_per_cm": 2684, "bond_Å": {"r²SCAN+rVV10": 0.969, "rev-vdW-DF2": 0.981, "PBEsol": 0.985}, "force_constant_eV_per_Å2": 46.8, "hydrogen_bond": "2.27 Å from H to O"}, {"assignment": "S–H stretch of SH on Mo", "at": "S117", "modes": 1, "harmonic_per_cm": {"r²SCAN+rVV10": 2616, "rev-vdW-DF2": 2511, "PBEsol": 2524}, "with_anharmonicity_per_cm": 2509, "harmonic_with_D_per_cm": 1878, "normal_intensity_km_per_mol": {"r²SCAN+rVV10": 0.0, "rev-vdW-DF2": 0.0, "PBEsol": 0.0}, "bond_Å": {"r²SCAN+rVV10": 1.348, "rev-vdW-DF2": 1.363, "PBEsol": 1.365}, "force_constant_eV_per_Å2": 24.2}, {"assignment": "bend of OH on Si", "at": "O100", "share_percent": 67, "mixed_with": "Si–O stretch of OH on Si (18%)", "modes": 1, "harmonic_per_cm": {"r²SCAN+rVV10": 994, "rev-vdW-DF2": 971, "PBEsol": 986}}, {"assignment": "Si–O stretch of O on Mo and Si", "at": "O98", "share_percent": 50, "mixed_with": "Mo–O stretch of O on Mo and Si (43%)", "modes": 1, "harmonic_per_cm": {"r²SCAN+rVV10": 950, "rev-vdW-DF2": 922, "PBEsol": 949}, "harmonic_with_D_per_cm": 950, "bond_Å": {"r²SCAN+rVV10": 1.664, "rev-vdW-DF2": 1.675, "PBEsol": 1.672}, "force_constant_eV_per_Å2": 15.5}, {"assignment": "Si–O stretch of OH on Si", "at": "O100", "share_percent": 69, "modes": 1, "harmonic_per_cm": {"r²SCAN+rVV10": 905, "rev-vdW-DF2": 877, "PBEsol": 890}, "harmonic_with_D_per_cm": 919, "bond_Å": {"r²SCAN+rVV10": 1.629, "rev-vdW-DF2": 1.643, "PBEsol": 1.64}, "force_constant_eV_per_Å2": 26.3}, {"assignment": "bend of SH on Mo", "at": "S117", "modes": 1, "harmonic_per_cm": {"r²SCAN+rVV10": 722, "rev-vdW-DF2": 701, "PBEsol": 687}, "harmonic_with_D_per_cm": 523, "normal_intensity_km_per_mol": {"r²SCAN+rVV10": 1.1, "rev-vdW-DF2": 1.3, "PBEsol": 1.5}}, {"assignment": "torsion of SH on Mo", "at": "S117", "modes": 1, "harmonic_per_cm": {"r²SCAN+rVV10": 436, "rev-vdW-DF2": 420, "PBEsol": 433}, "harmonic_with_D_per_cm": 314}, {"assignment": "Mo–S stretch of SH on Mo", "at": "S117", "share_percent": 45, "mixed_with": "Mo–Cl stretch of Cl on Mo (35%)", "modes": 1, "harmonic_per_cm": {"r²SCAN+rVV10": 430, "rev-vdW-DF2": 416, "PBEsol": 427}, "harmonic_with_D_per_cm": 431, "normal_intensity_km_per_mol": {"r²SCAN+rVV10": 0.4, "rev-vdW-DF2": 1.0, "PBEsol": 1.3}, "bond_Å": {"r²SCAN+rVV10": 2.282, "rev-vdW-DF2": 2.288, "PBEsol": 2.27}, "force_constant_eV_per_Å2": 13.6}, {"assignment": "symmetric Mo–Cl stretch of Cl on Mo", "at": "Cl114 Cl115", "share_percent": 62, "mixed_with": "Mo–S stretch of SH on Mo (34%)", "modes": 1, "harmonic_per_cm": {"r²SCAN+rVV10": 397, "rev-vdW-DF2": 386, "PBEsol": 397}, "harmonic_with_D_per_cm": 397, "bond_Å": {"r²SCAN+rVV10": 2.267, "rev-vdW-DF2": 2.272, "PBEsol": 2.255}, "force_constant_eV_per_Å2": 12.9}, {"assignment": "antisymmetric Mo–Cl stretch of Cl on Mo", "at": "Cl114", "coupling_percent": 16, "modes": 1, "harmonic_per_cm": {"r²SCAN+rVV10": 372, "rev-vdW-DF2": 369, "PBEsol": 379}, "harmonic_with_D_per_cm": 369, "bond_Å": {"r²SCAN+rVV10": 2.295, "rev-vdW-DF2": 2.297, "PBEsol": 2.277}, "force_constant_eV_per_Å2": 10.6}], "strongest_left_out_for_their_coupling": ["skeletal bend at Mo on three Cl, O and S", "Mo–O stretch of O on Mo and Si", "torsion of OH on Si"], "agreement": "rev-vdW-DF2's wavenumbers lie a mean 3.0% below r²SCAN+rVV10's, and it agrees on the order of 9 of 9 pairs of bands 20 to 200 cm⁻¹ apart. PBEsol's wavenumbers lie a mean 1.6% below r²SCAN+rVV10's, and it agrees on the order of 9 of 9 pairs of bands 20 to 200 cm⁻¹ apart.", "positions_Å": "Si74 1.21 10.54 11.01; Si76 -2.43 13.77 11.11; O98 1.29 11.21 12.53; O100 -2.21 14.44 12.58; Mo112 1.22 10.89 14.31; Cl113 2.64 12.75 14.80; Cl114 -0.25 9.15 14.09; Cl115 2.62 9.61 15.52; S117 -0.37 12.15 15.37; H118 -1.31 14.40 12.94; H119 -1.41 11.30 15.27"}, "difference_spectrum": {"about": "r²SCAN+rVV10's harmonic spectrum of the moving groups alone, after the step less before, for a field along the normal, with Gaussian lines 20 cm⁻¹ wide at half height. These are its largest peaks above 1060 cm⁻¹ that come from the bands given, each as the km/mol of one line of the same height. A band that only shifts makes a loss beside a gain, though one of the two can be too low or too weak to be listed. Gases aren't included. Nor are any groups that were held, whose intensities can change by as much or more, as an adsorbate screens or turns them.", "peaks": [{"per_cm": 3699, "mostly": "O–H stretch of weakly hydrogen-bonded OH on Si"}, {"per_cm": 3681, "mostly": "O–H stretch of weakly hydrogen-bonded OH on Si"}], "held_groups": "By PBEsol's forces in fields of ±0.1 V/Å, and with each bond as a local mode, the held bonds' stretches' summed normal intensity goes from 304 to 295 km/mol for 6 O–H."}, "notes": ["The runs before the step had spin. They started from the moments of our DFT code's search for the lowest electronic state, and r²SCAN+rVV10's held the total moment at 1 μB. No other state was tried in VASP.", "The runs after the step had spin. They started from the moments of our DFT code's search for the lowest electronic state, and r²SCAN+rVV10's held the total moment at 1 μB. No other state was tried in VASP.", "Each run's warm-up is at the atoms' fixed density, where VASP warns that the stress and forces aren't correct. Those forces aren't used."], "run_times": ["r²SCAN+rVV10 relaxation in VASP, after a rough warm-up in PBEsol, 2 runs (116 to 117 atoms): 1,467 to 1,636 s each on 32 vCPUs (AMD EPYC).", "r²SCAN+rVV10 force constants and dipole derivatives by finite differences in VASP, after a rough warm-up in PBEsol, 9 runs (116 to 117 atoms): 2,679 to 14,329 s each on 32 vCPUs (AMD EPYC).", "rev-vdW-DF2 relaxation in VASP, after a rough warm-up in PBEsol, 2 runs (116 to 117 atoms): 3,365 to 4,329 s each on 16 vCPUs (AMD EPYC).", "rev-vdW-DF2 force constants and dipole derivatives by finite differences in VASP, after a rough warm-up in PBEsol, 7 runs (116 to 117 atoms): 2,133 to 16,926 s each on 16 vCPUs (AMD EPYC).", "PBEsol relaxation in VASP, after a rough warm-up in PBEsol, 2 runs (116 to 117 atoms): 2,443 to 2,756 s each on 16 vCPUs (AMD EPYC).", "PBEsol force constants and dipole derivatives by finite differences in VASP, after a rough warm-up in PBEsol, 7 runs (116 to 117 atoms): 1,432 to 8,135 s each on 16 vCPUs (AMD EPYC, Intel Xeon).", "PBEsol forces in two fields along the normal in VASP, after a rough warm-up in PBEsol, 2 runs (116 to 117 atoms): 891 to 1,651 s each on 16 vCPUs (AMD EPYC, Intel Xeon)."]}